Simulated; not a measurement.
{"formula": "KMn(SO4)2", "space_group": "C2/m", "property": "electric field gradients and quadrupole couplings", "method": {"name": "r²SCAN+U (U = 1.7 eV on Mn)", "program": "dft", "known_error": "In our tests on 74 crystals, none a known magnet or with a U, 83 quadrupole couplings lay typically 10% from the measured ones, but small ones can be far off, and in four salts with nearly degenerate d orbitals Fe's Mössbauer splittings were mostly 1.6 to 3 times too large."}, "notes": ["The gradients are for atoms at rest. Vzz is the tensor's principal value of largest size. A coupling is the size of eQVzz/h, for the isotope's tabulated quadrupole moment Q (Stone, IAEA, INDC(NDS)-0833, 2021). A site's number counts its element's sites in the structure's order.", "The gradients are those of the magnetic state, whose order, uneven filling of the orbitals or slight distortion can give a site a gradient or an asymmetry that the structure's symmetry forbids. Where it makes a site's atoms differ, the largest is given. An NQR line leaves out the hyperfine field of that order, which would split it.", "The remaining notes are on the crystal's structure and ground state.", "In our tests on oxides, the gap in r²SCAN with a U missed measured ones by 0.5 eV on average, and was about as often too wide as too narrow.", "r²SCAN+U can choose the wrong magnetic order, or give one to a crystal that really has none."], "caution": "The crystal's structure or ground state is in some doubt; see the notes after the results.", "structure": {"cell": {"a": 8.441, "b": 5.09, "c": 7.818, "beta": 92.22}, "sites": [["K", "2a", 0, 0, 0], ["Mn", "2c", 0, 0, 0.5], ["S", "4i", 0.3716, 0, 0.6982], ["O", "4i", 0.2492, 0, 0.5628], ["O", "4i", 0.3168, 0, 0.8714], ["O", "8j", 0.023, 0.2623, 0.3209]], "relaxed_in": "r²SCAN+U (U = 1.7 eV on Mn)", "starting_structure": "a calculated one, made by putting other elements into a structure from the Materials Project or the Crystallography Open Database and relaxing it with the learned potential PET-OMat"}, "values": {"sites": {"K": {"Vzz_1e21_V_per_m2": -1.42, "asymmetry": 0.0, "isotope": "39K", "quadrupole_coupling_size_MHz": 2.06, "highest_NQR_line_MHz": 1.03}, "Mn": {"Vzz_1e21_V_per_m2": -5.98, "asymmetry": 0.13, "Vzz_axis": "towards a neighbouring O", "isotope": "55Mn", "quadrupole_coupling_size_MHz": 47.7, "highest_NQR_line_MHz": 14.3}, "S": {"Vzz_1e21_V_per_m2": -3.43, "asymmetry": 0.5, "isotope": "33S", "quadrupole_coupling_size_MHz": 5.76, "highest_NQR_line_MHz": 3.0}, "O1": {"Vzz_1e21_V_per_m2": 13.8, "asymmetry": 0.13, "isotope": "17O", "quadrupole_coupling_size_MHz": 8.57, "highest_NQR_line_MHz": 2.56}, "O2": {"Vzz_1e21_V_per_m2": 12.6, "asymmetry": 0.06, "isotope": "17O", "quadrupole_coupling_size_MHz": 7.77, "highest_NQR_line_MHz": 2.33}, "O3": {"Vzz_1e21_V_per_m2": 14.4, "asymmetry": 0.36, "isotope": "17O", "quadrupole_coupling_size_MHz": 8.93, "highest_NQR_line_MHz": 2.61}}}, "ground_state": {"method": "r²SCAN+U", "program": "dft", "energy_above_hull_meV_per_atom": 0, "magnetic_order": "antiferromagnetic"}, "notes_on_the_results": {"notes": ["By Löwdin's projections, Mn's d orbitals hold 4.93 electrons, and dxy + dx²−y² − (dxz + dyz)/2 − dz² is −0.43, with z along the axis of Vzz. These counts move charge from anions to cations, so they compare only between sites with like neighbours, and to about 0.03 electron. A positive imbalance makes Vzz more positive, but uneven p orbitals, which aren't counted, often outweigh it.", "The remaining notes are on the crystal's structure and ground state.", "The electrons with a U may settle in several states, and this is the lowest that a search found in this cell."]}, "run_times": {"this_property": ["r²SCAN+U single point with electric field gradients (24 atoms, 128 k-points, spin-polarised): 38 s on 16 vCPUs (Intel Xeon).", "r²SCAN+U single point (24 atoms, 128 k-points, spin-polarised): 58 s on 16 vCPUs (Intel Xeon).", "Together these used 26 vCPU-minutes."]}}